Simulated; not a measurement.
{"material": "amorphous SiO₂/largely crystalline HfO₂ with an oxide layer of 50% B and 50% Ca", "family": "dipole layers between amorphous silica and largely crystalline hafnia", "design": {"dopant": "Ca", "codopant": "B", "share": 50}, "added_cations_1e14_per_cm2": {"B": 3.63, "Ca": 3.63}, "method": "Learned potentials made this structure. NEP89 quenched the two films, and PET-MAD relaxed them, and then, with every mass set to 25 u, melted the middle of the stack at 5000 K, held it at 3200 K for 4.5 ps, cooled it to 1400 K in 9 ps and then to 100 K, and relaxed it. r²SCAN at 500 eV (PAW, Γ point, dipole correction) then relaxed it for up to 12 steps, towards 0.12 eV/Å. Atoms tagged 0 stayed where the potentials put them, and those tagged 2 moved as one body. The undoped stacks' and crystalline oxides' values were calculated beforehand in the DFT code, with the same PAW files. A threshold shift is the vacuum step of a blank, which is the same stack with a layer of HfO₂, less this stack's.", "check_against_measurements": "This method missed its check: for six elements, differences between mean shifts were 0.32 V off, where 0.25 was allowed and predicting no change gives 0.44. That supports a large change's direction, and not its size. The other quantities are unchecked. No measured shift was compared for B. No measured shift was compared for Ca.", "limits": "There is no silicon channel, gate metal or fixed charge, and the layer was put at the interface by hand. The potentials have no explicit long-range electrostatics. PET-MAD's energies favour large dipoles more than r²SCAN's do, so it probably exaggerates differences between layers. The slab's free faces can set its gap. The melt's height is fixed by an assumed volume for each oxide, which the added thickness mostly repeats.", "note": "This is one small glass. Its step scatters from glass to glass by 0.6 to 1.2 V, depending on the layer, so only the mean of many is a prediction. A state's shares are as the DFT code divides it among the atoms, and another division would give other shares.", "zero_of_the_shifts": "The blank only adds HfO₂ to HfO₂, which should shift nothing, yet its vacuum step lies 0.26 ± 0.05 V from that of the stack with no layer, for an unknown cause. So the zero of these shifts is unsure by about that much, and those from the blank were mostly more negative than the measured ones.", "threshold_shift_of_all_cells_V": {"mean": -0.657, "standard_error": 0.076, "cells": 128, "mean_from_the_stack_with_no_layer": -0.392}, "r2SCAN": {"vacuum_step_hafnia_less_silica_eV": -1.858, "slab_gap_eV": 3.8, "highest_filled_state_shares": {"O": 0.94, "Si": 0.04, "Hf": 0.0, "Ca": 0.01, "B": 0.01}, "lowest_empty_state_shares": {"O": 0.39, "Si": 0.0, "Hf": 0.61, "Ca": 0.0, "B": 0.0}, "threshold_shift_V": 0.89, "largest_force_left_eV_per_angstrom": 0.111, "dopants": {"B": {"effective_coordination_number": 3.0, "oxygen_bond_angstrom": 1.376, "share_of_its_oxygens_on_Si": 0.27, "share_of_its_oxygens_on_Hf": 0.64}, "Ca": {"effective_coordination_number": 4.23, "oxygen_bond_angstrom": 2.296, "share_of_its_oxygens_on_Si": 0.25, "share_of_its_oxygens_on_Hf": 0.75}}, "Si_O_Si_bridges": 45, "oxygens_on_one_Si": 6, "O_O_bonds": 0}, "structure_from_the_learned_potentials": {"cell_angstrom": [10.5, 10.5, 29.0], "elements": "O O O Si O O Si O O Si Si Si O O Si Si O Si O Si O Si Si Si O O Si O Si O O O Si Si O O Si O O Si O O Si O O O O O O O O O O Si O Si Si O O Si O O O O O O O O Si O O O O Hf Hf O O O O O O O O Hf Hf O O Hf O O O Hf O O O O Hf Hf O O O O Hf O Hf O O O Hf O Hf Hf O O O O O Hf Hf Hf O O O Hf Hf O O Hf O Hf O O O Hf O Hf O O O O Hf O Hf O O O O O Ca O O Ca O Ca B B O O B B O Ca", "tags": "011011110011110001000010000011011101011110111101000011001110011110001010212112212221211212111111112222111222212212111221122122111222221121122211111111111111111111", "positions_angstrom": [[9.99, 1.163, 5.575], [6.547, 0.648, 11.382], [5.795, 9.818, 15.993], [6.334, 0.602, 7.365], [10.17, 8.057, 9.52], [7.844, 3.781, 10.343], [8.399, 2.98, 13.785], [0.582, 9.086, 11.671], [8.33, 4.993, 8.068], [7.31, 4.896, 9.332], [0.384, 1.564, 9.4], [3.699, 7.568, 9.54], [8.766, 9.952, 10.603], [1.628, 2.356, 10.073], [10.016, 8.405, 7.956], [2.273, 7.023, 7.185], [2.165, 5.665, 6.287], [7.154, 7.331, 11.322], [5.89, 4.426, 8.651], [10.462, 2.546, 6.364], [2.137, 4.033, 8.357], [7.879, 7.685, 6.142], [2.916, 4.15, 12.65], [8.198, 4.75, 6.451], [9.816, 9.944, 7.455], [5.176, 10.099, 6.813], [4.969, 8.501, 7.035], [7.59, 0.715, 6.347], [6.357, 0.823, 12.99], [7.165, 6.272, 10.113], [8.616, 7.689, 7.58], [4.214, 5.093, 12.841], [9.324, 3.403, 10.867], [9.683, 8.665, 10.935], [2.608, 6.528, 8.71], [7.958, 4.422, 14.526], [9.007, 10.452, 6.13], [1.3, 5.344, 15.991], [2.291, 4.625, 11.2], [7.183, 10.125, 10.305], [3.35, 2.622, 12.445], [3.49, 7.952, 6.591], [4.558, 6.657, 12.486], [8.724, 7.627, 11.773], [9.612, 1.885, 10.358], [4.775, 0.707, 13.372], [8.546, 9.016, 5.378], [9.257, 3.488, 12.47], [6.987, 0.029, 8.73], [0.841, 7.789, 7.234], [8.214, 6.169, 5.608], [1.482, 3.083, 6.004], [4.245, 6.865, 10.87], [3.233, 1.083, 12.894], [6.249, 7.796, 6.297], [5.566, 3.624, 7.252], [1.567, 3.964, 9.9], [6.217, 6.833, 12.542], [0.925, 0.049, 9.544], [2.477, 4.132, 6.772], [10.492, 2.224, 7.947], [1.392, 2.884, 15.976], [6.545, 8.694, 10.704], [2.735, 8.789, 9.955], [3.776, 7.565, 13.522], [5.664, 2.043, 7.565], [4.088, 3.887, 6.624], [4.992, 8.235, 8.624], [1.762, 9.789, 10.736], [6.736, 4.058, 6.204], [10.474, 4.35, 10.155], [9.41, 3.754, 6.021], [3.614, 0.439, 21.608], [9.22, 0.407, 19.452], [2.202, 5.696, 22.093], [5.759, 3.968, 15.35], [2.782, 9.205, 19.777], [8.823, 2.197, 23.572], [8.825, 9.193, 23.574], [2.431, 5.753, 19.93], [1.087, 0.446, 21.808], [6.338, 3.948, 21.808], [0.765, 9.197, 23.62], [6.479, 5.789, 18.28], [10.118, 0.446, 23.2], [10.23, 5.71, 19.696], [2.552, 7.314, 17.84], [2.203, 9.196, 22.093], [5.419, 0.023, 18.633], [8.824, 5.698, 23.575], [7.745, 2.085, 20.017], [9.022, 3.936, 19.479], [7.41, 3.818, 18.175], [4.916, 4.478, 17.557], [7.716, 5.71, 19.944], [10.319, 3.998, 17.9], [3.759, 7.332, 19.452], [6.506, 1.922, 18.4], [8.866, 7.44, 21.615], [3.573, 9.194, 23.566], [8.866, 0.442, 21.617], [0.764, 2.197, 23.621], [1.284, 9.212, 17.922], [4.953, 2.346, 19.633], [1.119, 5.647, 18.148], [6.339, 0.448, 21.807], [3.613, 3.943, 21.61], [1.085, 3.946, 21.805], [4.866, 7.446, 23.194], [5.372, 7.697, 18.256], [7.454, 9.197, 22.1], [2.201, 2.197, 22.092], [7.775, 9.191, 19.851], [6.012, 2.196, 23.621], [4.99, 5.662, 19.737], [7.024, 5.784, 16.208], [2.391, 3.988, 18.122], [4.866, 0.445, 23.193], [10.118, 3.946, 23.199], [1.122, 2.347, 18.09], [2.404, 2.2, 19.925], [1.088, 7.445, 21.807], [6.339, 7.448, 21.809], [3.805, 4.019, 19.492], [4.866, 3.946, 23.194], [6.013, 5.696, 23.622], [10.222, 2.201, 19.633], [6.785, 9.167, 17.784], [7.866, 0.491, 17.904], [7.453, 2.197, 22.099], [3.571, 2.194, 23.563], [3.573, 5.697, 23.564], [0.766, 5.695, 23.619], [10.118, 7.445, 23.199], [2.626, 0.598, 17.821], [9.208, 7.489, 19.514], [3.615, 7.442, 21.608], [5.16, 2.248, 16.812], [10.382, 9.198, 19.594], [8.863, 3.944, 21.617], [7.454, 5.697, 22.101], [6.013, 9.198, 23.621], [3.717, 0.608, 19.504], [10.484, 7.416, 17.742], [2.377, 0.816, 14.201], [7.052, 10.141, 13.907], [1.479, 9.166, 15.999], [9.253, 2.025, 14.689], [2.531, 7.285, 15.283], [2.701, 0.207, 11.649], [1.964, 4.255, 13.993], [0.392, 0.751, 15.2], [7.89, 8.953, 15.855], [8.924, 6.982, 15.974], [1.531, 4.106, 15.344], [6.902, 4.738, 15.337], [6.995, 2.256, 13.333], [0.099, 0.493, 17.737], [6.905, 9.645, 15.182], [5.222, 3.59, 16.546], [7.887, 7.37, 17.982], [3.906, 0.558, 15.816]]}, "structure_after_r2SCAN": {"cell_angstrom": [10.5, 10.5, 29.0], "elements": "O O O Si O O Si O O Si Si Si O O Si Si O Si O Si O Si Si Si O O Si O Si O O O Si Si O O Si O O Si O O Si O O O O O O O O O O Si O Si Si O O Si O O O O O O O O Si O O O O Hf Hf O O O O O O O O Hf Hf O O Hf O O O Hf O O O O Hf Hf O O O O Hf O Hf O O O Hf O Hf Hf O O O O O Hf Hf Hf O O O Hf Hf O O Hf O Hf O O O Hf O Hf O O O O Hf O Hf O O O O O Ca O O Ca O Ca B B O O B B O Ca", "tags": "011011110011110001000010000011011101011110111101000011001110011110001010212112212221211212111111112222111222212212111221122122111222221121122211111111111111111111", "positions_angstrom": [[9.99, 1.163, 5.575], [6.632, 0.849, 11.178], [6.092, 10.057, 15.628], [6.334, 0.602, 7.365], [10.214, 8.076, 9.516], [7.853, 3.829, 10.39], [8.518, 3.156, 13.688], [0.647, 9.172, 11.649], [8.33, 4.993, 8.068], [7.31, 4.896, 9.332], [0.396, 1.597, 9.396], [3.713, 7.568, 9.511], [8.831, 9.994, 10.574], [1.591, 2.424, 10.122], [10.016, 8.405, 7.956], [2.273, 7.023, 7.185], [2.165, 5.665, 6.287], [7.24, 7.368, 11.276], [5.89, 4.426, 8.651], [10.462, 2.546, 6.364], [2.137, 4.033, 8.357], [7.879, 7.685, 6.142], [3.001, 4.277, 12.448], [8.198, 4.75, 6.451], [9.816, 9.944, 7.455], [5.176, 10.099, 6.813], [4.969, 8.501, 7.035], [7.59, 0.715, 6.347], [6.506, 1.056, 12.769], [7.216, 6.319, 10.059], [8.616, 7.689, 7.58], [4.256, 5.226, 12.771], [9.361, 3.442, 10.811], [9.75, 8.716, 10.918], [2.608, 6.528, 8.71], [8.168, 4.689, 14.26], [9.007, 10.452, 6.13], [1.444, 5.57, 15.645], [2.339, 4.779, 11.046], [7.249, 10.171, 10.274], [3.512, 2.777, 12.184], [3.49, 7.952, 6.591], [4.679, 6.756, 12.393], [8.806, 7.664, 11.752], [9.596, 1.915, 10.31], [4.932, 0.892, 13.171], [8.546, 9.016, 5.378], [9.483, 3.508, 12.408], [6.987, 0.029, 8.73], [0.841, 7.789, 7.234], [8.214, 6.169, 5.608], [1.482, 3.083, 6.004], [4.355, 6.877, 10.791], [3.381, 1.256, 12.686], [6.249, 7.796, 6.297], [5.566, 3.624, 7.252], [1.55, 4.023, 9.86], [6.333, 6.842, 12.505], [0.98, 0.098, 9.507], [2.477, 4.132, 6.772], [10.492, 2.224, 7.947], [1.487, 3.1, 15.687], [6.612, 8.762, 10.744], [2.749, 8.781, 9.947], [3.937, 7.777, 13.335], [5.664, 2.043, 7.565], [4.088, 3.887, 6.624], [4.992, 8.235, 8.624], [1.83, 9.848, 10.688], [6.736, 4.058, 6.204], [10.464, 4.41, 10.07], [9.41, 3.754, 6.021], [3.911, 0.725, 21.188], [9.48, 0.693, 19.044], [2.498, 5.981, 21.673], [5.914, 4.339, 14.939], [3.054, 9.48, 19.391], [9.119, 2.483, 23.153], [9.121, 9.479, 23.154], [2.709, 6.029, 19.517], [1.383, 0.732, 21.388], [6.634, 4.233, 21.388], [1.061, 9.482, 23.2], [6.723, 6.086, 17.881], [10.415, 0.731, 22.78], [10.502, 5.978, 19.347], [2.812, 7.595, 17.432], [2.499, 9.481, 21.674], [5.683, 0.317, 18.196], [9.12, 5.983, 23.156], [8.003, 2.376, 19.584], [9.264, 4.214, 19.075], [7.668, 4.123, 17.746], [5.156, 4.762, 17.17], [7.985, 5.997, 19.534], [10.569, 4.276, 17.552], [4.026, 7.616, 19.04], [6.781, 2.217, 17.941], [9.162, 7.726, 21.196], [3.869, 9.479, 23.146], [9.163, 0.727, 21.197], [1.06, 2.482, 23.201], [1.519, 9.483, 17.559], [5.231, 2.627, 19.185], [1.365, 5.903, 17.796], [6.635, 0.734, 21.388], [3.91, 4.229, 21.19], [1.382, 4.231, 21.385], [5.162, 7.731, 22.775], [5.643, 7.999, 17.888], [7.751, 9.482, 21.681], [2.497, 2.482, 21.673], [8.04, 9.47, 19.444], [6.308, 2.482, 23.202], [5.254, 5.947, 19.338], [7.184, 6.158, 15.801], [2.652, 4.252, 17.708], [5.162, 0.73, 22.774], [10.415, 4.231, 22.779], [1.372, 2.609, 17.733], [2.696, 2.479, 19.516], [1.384, 7.731, 21.387], [6.636, 7.733, 21.39], [4.079, 4.295, 19.066], [5.162, 4.231, 22.774], [6.309, 5.981, 23.202], [10.484, 2.478, 19.266], [7.071, 9.438, 17.404], [8.133, 0.768, 17.504], [7.749, 2.483, 21.68], [3.868, 2.48, 23.144], [3.869, 5.983, 23.145], [1.062, 5.98, 23.2], [10.415, 7.731, 22.779], [2.874, 0.832, 17.435], [9.474, 7.743, 19.106], [3.912, 7.727, 21.189], [5.418, 2.55, 16.369], [10.638, 9.466, 19.196], [9.16, 4.23, 21.197], [7.75, 5.982, 21.682], [6.309, 9.484, 23.201], [4.003, 0.884, 19.092], [10.74, 7.649, 17.376], [2.549, 1.07, 14.018], [7.312, 10.363, 13.554], [1.546, 9.384, 15.64], [9.217, 2.213, 14.729], [2.65, 7.521, 15.01], [2.814, 0.296, 11.521], [1.961, 4.35, 13.692], [0.502, 0.976, 14.918], [8.213, 9.22, 15.486], [9.195, 7.217, 15.566], [1.617, 4.307, 15.043], [7.069, 5.088, 14.968], [7.113, 2.491, 13.145], [0.345, 0.766, 17.377], [7.205, 9.884, 14.829], [5.435, 3.899, 16.132], [8.157, 7.631, 17.578], [4.19, 0.775, 15.509]]}, "run_times": ["melt and quench of 2 cells with the learned potential PET-MAD, 64 runs (162 atoms): 2,116 to 6,489 s each on 4 vCPUs (AMD EPYC, Intel Xeon).", "r²SCAN relaxation, 128 runs (162 atoms): 113 to 1,052 s each on 16 vCPUs (AMD EPYC, Intel Xeon).", "HSE06 single point, 4 runs (162 atoms): 430 to 796 s each on 16 vCPUs (AMD EPYC, Intel Xeon)."]}